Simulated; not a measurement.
{"property": "local vibrational modes of a defect", "host": "germanium", "formula": "Ge", "defect": "C on a site of Ge paired with N on a site of Ge", "symbol": "C_Ge–N_Ge", "charge": "0", "space_group_of_the_host": "Fd-3m", "series": ["Local modes of C on a site of Ge paired with another defect, in germanium", "Local modes of C_Ge–N_Ge in germanium, by charge", "Local modes of C_Ge–N_Ge(0) across hosts"], "method": "Every value is calculated by DFT, and not measured, in the plane-wave PAW program VASP 6.6.1, and is in the meta-GGA r²SCAN unless it's under another method's name. The cell has 64 sites, on the measured lattice (at 298 K, doi:10.1107/S0021889875010965), with a shifted 2×2×2 k-mesh, a cutoff of 500 eV and the PAW files C_GW_new, Ge_d and N_GW_new. Each run began with a rough one in PBEsol. The form and spin that it starts from were the lowest at this charge in HSE06, in a search of many sites, shapes and spins in our DFT code, on an earlier build, in which this charge is stable for some Fermi levels. That leaves out states whose carrier spreads into the host's bands. Such a search misses a lower form in about 4% of cases. r²SCAN relaxed that start, and moved each light atom (C#1 and N#2) by ±0.02 Å along three axes. The other force constants began as the perfect supercell's in r²SCAN, with guessed springs for new bonds. Those that a local mode needs were then calculated, by further moves along it, until at least 95% of it lay along calculated moves. That analysis is by our own code. To compare methods, r²SCAN, the screened hybrid HSE06 and the GGAs PBEsol and RPBE were each set to relax the defect in a cell of 64 sites with one k-point, and to move it there along the highest of those modes, up to three (only the highest of a degenerate set), allowing for a small change in their shape. All keep that one lattice. Each method's own would change its values. There is no dispersion term, spin–orbit coupling, temperature or zero-point expansion of the lattice.", "lab_check": "For modes of heavier atoms, r²SCAN passed a check against 45 measured lines in semiconductors, with none in an oxide. It found no mode for one. Its harmonic values of the rest were 2.0% off on average and 9% at worst, and its changes between defects in one host were 8% off, with the right sign in 269 of the 270 that were over 3%. HSE06 was about 2% off, and PBEsol and RPBE 3 to 4% too low. Over both H and heavier atoms, 45 isotope shifts were 4.6% off. Most of the measured lines were read in abstracts, reviews and tables, and no mode in a gap of the host's bands was among them.", "known_error": "No larger cell was tried in this host. In silicon, a cell of this size with this k-mesh mostly gave wavenumbers up to 3% lower than one of 216 sites, and another structure for H beside Pt or Ag. Harder PAW files at 950 eV changed 115 defects' modes by 0.5% on average and 7% at most. Moving every atom changed three defects' by at most 0.2%. A mode near a band's edge can count as local in one cell and not in another, and one can be missed if it's weakly localised, above all in a gap, or if it lies mostly on a displaced neighbour. Under 1,000 cm⁻¹ HSE06's values, which come from its forces, are now and then rough. ", "definitions": "A local mode here lies outside the perfect crystal's phonon bands (over 1% above their top, or in a gap and 2.5% clear of them), and has at least 30% of its kinetic energy on the light atoms and their neighbours. The defect's other atoms may have modes of their own, which are given apart, and only where they were calculated and lie over 2% above the bands. The point group is that of the atoms within about 3 Å of the defect, to 0.05 Å. Modes that it makes degenerate are given as one, at their mean, since the cell's shape and its k-points can split them, and can lower the point group too. Wavenumbers are harmonic unless they're called anharmonic, and are for each element's commonest isotope. Whether a mode shows in infrared absorption or Raman scattering isn't calculated. A light atom's force constants and own wavenumbers are with every other atom held, along its three principal axes, and aren't lines of a spectrum. Its quartiles are those of the wavenumbers among which its kinetic energy along that axis is shared once all atoms move. Inside the host's bands these are rough, since they rest mostly on the perfect crystal's force constants, and are no sharp lines. A small v is a vacancy.", "notes": ["A light atom's bond is 1.0% off that of the search, whose cell had 216 sites, so this cell may be too small for it.", "PBEsol has no values, as by our test it relaxed to another structure, or put the unpaired electrons elsewhere."], "structure_in_r²SCAN": {"shape": "One C lies 0.60 Å from a 4-fold site of Ge, with 3 Ge at 2.00 Å. One N lies 0.56 Å from a 4-fold site of Ge, with 3 Ge at 1.95 Å. Those two atoms are 3.61 Å apart.", "point_group": "C3v", "atoms_Å": {"C#1": "0.000 0.000 0.000", "N#2": "2.083 -2.083 2.083", "Ge#3": "3.051 -0.688 3.051", "Ge#4": "3.051 -3.051 0.688", "Ge#5": "0.689 -3.052 3.051", "Ge#6": "1.471 0.954 -0.954", "Ge#7": "-0.954 0.954 1.471", "Ge#8": "-0.953 -1.471 -0.954"}, "largest_force_left_eV/Å": 0.005}, "electrons_in_r²SCAN": {"net_spin_μB": 1, "moments_in_the_atoms'_spheres_μB": {"C#1": 0.37}, "least_gap_within_one_spin_at_the_k_point_eV": 0.3, "energies_of_other_net_spins_above_it_unrelaxed_with_64_sites_and_one_k_point_eV": {"3 μB": 0.79}}, "top_of_the_host's_phonon_bands_in_r²SCAN": "297 cm⁻¹, from the force constants of a perfect cell of 216 sites.", "local_modes": [{"r²SCAN_wavenumber_cm⁻¹": 623, "degeneracy": 2, "split_in_this_cell_into_cm⁻¹": [623, 623], "lies": "110% above the host's phonon bands", "shares_of_its_kinetic_energy": {"C#1": 0.93, "Ge#6": 0.02, "Ge#7": 0.02, "Ge#8": 0.02}, "isotopes_in_r²SCAN": [{"change": "¹³C in place of ¹²C at C#1", "wavenumber_cm⁻¹": 600, "shift_cm⁻¹": -22.7}], "by_method_with_64_sites_and_one_k_point_cm⁻¹": {"r²SCAN": 644, "HSE06": 652, "RPBE": 662}, "methods'_range_as_%_of_their_mean": 2.8}, {"r²SCAN_wavenumber_cm⁻¹": 558, "degeneracy": 2, "split_in_this_cell_into_cm⁻¹": [558, 557], "lies": "88% above the host's phonon bands", "shares_of_its_kinetic_energy": {"N#2": 0.92, "Ge#3": 0.03, "Ge#4": 0.03, "Ge#5": 0.03}, "isotopes_in_r²SCAN": [{"change": "¹⁵N in place of ¹⁴N at N#2", "wavenumber_cm⁻¹": 540, "shift_cm⁻¹": -17.4}], "by_method_with_64_sites_and_one_k_point_cm⁻¹": {"r²SCAN": 567, "HSE06": 588, "RPBE": 552}, "methods'_range_as_%_of_their_mean": 6.2}, {"r²SCAN_wavenumber_cm⁻¹": 325, "degeneracy": 1, "lies": "10% above the host's phonon bands", "shares_of_its_kinetic_energy": {"C#1": 0.79, "Ge#6": 0.04, "Ge#7": 0.04, "Ge#8": 0.04, "N#2": 0.02}, "moves_for_a_longest_of_1": {"C#1": "0.58 -0.58 0.58", "N#2": "-0.09 0.09 -0.09", "Ge#6": "-0.01 0.06 -0.06", "Ge#7": "-0.06 0.06 -0.01", "Ge#8": "-0.06 0.01 -0.06"}, "changes_of_bonds_with_those_moves": {"C#1–Ge#7": 0.18, "C#1–Ge#8": 0.18, "C#1–Ge#6": 0.18}, "direction_of_C#1's_move": "0° from a ⟨111⟩ direction", "isotopes_in_r²SCAN": [{"change": "¹³C in place of ¹²C at C#1", "wavenumber_cm⁻¹": 315, "shift_cm⁻¹": -9.8}, {"change": "¹⁵N in place of ¹⁴N at N#2", "wavenumber_cm⁻¹": 325, "shift_cm⁻¹": -0.2}], "by_method_with_64_sites_and_one_k_point_cm⁻¹": {"r²SCAN": 328, "HSE06": 333, "RPBE": 305}, "methods'_range_as_%_of_their_mean": 8.7}], "light_atoms_in_r²SCAN": [{"atom": "C#1", "neighbours_Å": {"Ge#7": 1.996, "Ge#8": 1.996, "Ge#6": 1.996}, "principal_axes": [{"axis": "-0.16 -0.77 -0.61", "force_constant_eV/Å²": 16.0, "own_wavenumber_cm⁻¹": 602, "quartiles_cm⁻¹": [620, 620, 620]}, {"axis": "0.80 0.26 -0.54", "force_constant_eV/Å²": 16.0, "own_wavenumber_cm⁻¹": 601, "quartiles_cm⁻¹": [620, 620, 620]}, {"axis": "0.58 -0.58 0.58", "force_constant_eV/Å²": 4.13, "own_wavenumber_cm⁻¹": 306, "quartiles_cm⁻¹": [330, 330, 330]}]}, {"atom": "N#2", "neighbours_Å": {"Ge#3": 1.954, "Ge#4": 1.954, "Ge#5": 1.955}, "principal_axes": [{"axis": "-0.21 -0.79 -0.58", "force_constant_eV/Å²": 14.9, "own_wavenumber_cm⁻¹": 538, "quartiles_cm⁻¹": [560, 560, 560]}, {"axis": "0.79 0.22 -0.57", "force_constant_eV/Å²": 14.8, "own_wavenumber_cm⁻¹": 537, "quartiles_cm⁻¹": [560, 560, 560]}, {"axis": "0.58 -0.58 0.58", "force_constant_eV/Å²": 3.13, "own_wavenumber_cm⁻¹": 246, "quartiles_cm⁻¹": [200, 250, 290]}]}], "bonds_by_method_with_64_sites_and_one_k_point_Å": {"mean from C#1 to Ge#7, Ge#8 and Ge#6": {"r²SCAN": 1.988, "HSE06": 1.989, "RPBE": 1.967}, "mean from N#2 to Ge#3, Ge#4 and Ge#5": {"r²SCAN": 1.956, "HSE06": 1.945, "RPBE": 1.961}}, "host_crystal": {"primitive_cell_Å": ["0.0000 2.8289 -2.8289", "-2.8285 -2.8288 0.0000", "0.0000 2.8289 2.8289"], "supercell_matrices": {"64 sites": [[2, 4, 2], [2, 0, 2], [2, 0, -2]]}}, "run_times": ["r²SCAN relaxation, force constants and local modes, in VASP, in the small cell, on a 2×2×2 k-mesh (64 atoms): 27,759 s on 32 vCPUs (Intel Xeon).", "r²SCAN relaxation and displacements, in VASP, in the small cell (64 atoms): 2,425 s on 32 vCPUs (AMD EPYC).", "HSE06 relaxation and displacements, in VASP, in the small cell (64 atoms): 7,998 s on 32 vCPUs (AMD EPYC).", "PBEsol relaxation and displacements, in VASP, in the small cell (64 atoms): 1,417 s on 32 vCPUs (AMD EPYC).", "RPBE relaxation and displacements, in VASP, in the small cell (64 atoms): 1,104 s on 32 vCPUs (AMD EPYC).", "r²SCAN single point at another spin, in VASP, in the small cell (64 atoms): 161 s on 32 vCPUs (AMD EPYC)."]}